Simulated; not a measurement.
{"formula": "C19H20Ru", "space_group": "P-1", "property": "band gap", "method": {"name": "HSE06, without phonons or spin–orbit coupling, but for the values that name the coupling", "program": "dft", "known_error": ""}, "notes": ["If this gap lies between the filled and the empty d levels of Ru, excitations within that shell can absorb light far below it.", "HSE06's band edges were sought on its k-mesh, at points where the ground state's bands lie at or near their edges, and where its own levels pointed to a narrower gap. So a place that symmetry doesn't fix is usually taken from those bands, and is only rough.", "Coordinates of k are in the reciprocal axes of the conventional cell."], "structure": {"cell": {"a": 7.247, "b": 9.974, "c": 10.543, "alpha": 109.13, "beta": 93.66, "gamma": 107.75}, "sites": [["Ru", "2i", 0.2387, 0.0573, 0.2934], ["C", "2i", 0.0279, 0.1769, 0.376], ["C", "2i", 0.0343, 0.8885, 0.1166], ["C", "2i", 0.0431, 0.2577, 0.8589], ["C", "2i", 0.1231, 0.2357, 0.2826], ["C", "2i", 0.1381, 0.7141, 0.1925], ["C", "2i", 0.1409, 0.174, 0.4882], ["C", "2i", 0.2242, 0.9349, 0.0815], ["C", "2i", 0.2522, 0.6875, 0.0749], ["C", "2i", 0.2611, 0.8558, 0.3149], ["C", "2i", 0.2539, 0.565, 0.6424], ["C", "2i", 0.3324, 0.312, 0.3096], ["C", "2i", 0.3478, 0.2269, 0.5044], ["C", "2i", 0.3581, 0.8401, 0.0636], ["C", "2i", 0.3442, 0.6349, 0.559], ["C", "2i", 0.3673, 0.5532, 0.7492], ["C", "2i", 0.4307, 0.3852, 0.226], ["C", "2i", 0.4476, 0.3043, 0.4214], ["C", "2i", 0.4498, 0.9529, 0.3102], ["C", "2i", 0.4656, 0.0756, 0.8193], ["H", "2i", 0.0361, 0.2312, 0.1925], ["H", "2i", 0.0754, 0.0697, 0.9157], ["H", "2i", 0.0692, 0.1256, 0.5582], ["H", "2i", 0.0953, 0.6153, 0.2231], ["H", "2i", 0.1314, 0.8713, 0.6424], ["H", "2i", 0.1313, 0.353, 0.9521], ["H", "2i", 0.1393, 0.2469, 0.7831], ["H", "2i", 0.0943, 0.518, 0.6257], ["H", "2i", 0.1486, 0.6095, -0.0194], ["H", "2i", 0.2519, 1.0132, 0.0276], ["H", "2i", 0.233, 0.8516, 0.414], ["H", "2i", 0.2584, 0.6436, 0.4757], ["H", "2i", 0.2942, 0.4966, 0.8134], ["H", "2i", 0.3434, 0.3911, 0.1418], ["H", "2i", 0.3607, 0.6359, 0.0918], ["H", "2i", 0.4063, 0.8234, 0.9649], ["H", "2i", 0.3666, 0.141, 0.8232], ["H", "2i", 0.3785, 0.9675, 0.8257], ["H", "2i", 0.436, 0.2175, 0.5859], ["H", "2i", 0.4448, 0.9844, 0.5944]], "relaxed_in": "r²SCAN+rVV10", "starting_structure": "a measured one from the Crystallography Open Database"}, "values": {"band_gap_eV": 3.21, "gap_type": "indirect, but nearly direct", "valence_top_at": "zone-boundary point k = (0.5, 0, −0.5)", "conduction_bottom_at": "near k = (0.54, −0.4, 0.08)", "least_direct_gap_eV": 3.22, "least_direct_gap_at": "near k = (0.5, −0.25, 0)", "band_gap_with_spin_orbit_eV": 3.19}, "ground_state": {"method": "r²SCAN+rVV10", "program": "dft", "energy_above_hull_meV_per_atom": 161, "band_gap_eV": 2.36, "magnetic_order": "none"}, "notes_on_the_results": {"notes": ["The gap with spin–orbit coupling is HSE06's, less the 0.02 eV that the coupling takes from the gap in r²SCAN on this structure.", "The remaining notes are on the crystal's structure and ground state.", "Its volume ends 5% smaller than in the measured structure from which it began. The calculation leaves out thermal and zero-point expansion."]}, "run_times": {"this_property": ["HSE06 single point with band energies (80 atoms, 16 k-points, bands at 6 k-points): 65 s on 32 vCPUs (Intel Xeon).", "r²SCAN single point, 2 runs (80 atoms): 7 s (16 k-points) and 45 s (72 k-points) on 16 vCPUs.", "r²SCAN single point with band energies, 3 runs (80 atoms, 16 k-points): from 11 s (bands at 15 k-points) to 76 s (bands at 60 k-points) on 16 vCPUs, summing to 2.4 min.", "r²SCAN+SOC single point with band energies (80 atoms, 16 k-points, with a search for the band edges over many further k-points): 35 s on 16 vCPUs (AMD EPYC).", "Together these used 95 vCPU-minutes.", "Of these, the runs added for a study of the band edges with spin–orbit coupling (methods run: r²SCAN, r²SCAN+SOC) used 61 vCPU-minutes.", "A calculation may also rest on runs that weren't added for it."]}}